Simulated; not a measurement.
{"formula": "CaAl2Si2O7(OH)2·H2O", "space_group": "Cmcm", "property": "relaxed structure and ground state", "method": {"name": "optB86b-vdW", "program": "VASP 6.6.1", "in_general": "The crystal is relaxed with density functional theory in VASP, a plane-wave PAW code, using optB86b-vdW, a nonlocal van der Waals functional, with spin. DFT starts from a learned potential's guess (PET-MAD or PET-OMat) where that lies near the starting structure, and from the starting structure too where the guess goes far. A few collinear magnetic orders are tried wherever a moment survives, and the relaxation keeps the starting symmetry unless such an order lowers it. All this is at 0 K, for perfectly ordered crystals, without zero-point energy, spin–orbit coupling or a Hubbard U. VASP gives the energies, forces and stresses, and our own optimiser moves the atoms and the cell, with the stress corrected for the finite cutoff."}, "values": {"volume_Å3_per_atom": 8.97, "density_g_per_cm3": 3.06, "formation_energy_eV_per_atom": -2.496, "band_gap_eV": 5.29, "least_direct_gap_eV": 5.29, "magnetic_order": "none"}, "structure": {"cell": {"a": 5.844, "b": 8.849, "c": 13.187}, "sites": [["Ca", "4c", 0, 0.1645, 0.25], ["Al", "8d", 0.25, 0.25, 0], ["H", "8f", 0, 0.033, 0.565], ["H", "8f", 0, 0.1649, 0.6875], ["Si", "8f", 0, 0.4825, 0.6328], ["O", "4c", 0, 0.447, 0.25], ["O", "4c", 0, 0.8962, 0.25], ["O", "8f", 0, 0.142, 0.5526], ["O", "8f", 0, 0.3603, 0.0642], ["O", "16h", 0.231, 0.3816, 0.6162]], "relaxed_in": "optB86b-vdW", "starting_structure": "a measured one from the Crystallography Open Database", "before_relaxation": {"space_group": "Cmcm", "cell": {"a": 5.85, "b": 8.79, "c": 13.122}, "sites": [["Ca", "4c", 0, 0.1667, 0.25], ["Al", "8d", 0.25, 0.25, 0], ["H", "8f", 0, 0.0383, 0.561], ["H", "8f", 0, 0.1623, 0.6886], ["Si", "8f", 0, 0.4807, 0.6328], ["O", "4c", 0, 0.4504, 0.25], ["O", "4c", 0, 0.8899, 0.25], ["O", "8f", 0, 0.1382, 0.5477], ["O", "8f", 0, 0.3629, 0.0648], ["O", "16h", 0.2273, 0.3785, 0.617]]}}, "measured": ["Measured at 295 K: a = 5.850 Å, b = 8.790 Å and c = 13.122 Å (Kolesov et al., European Journal of Mineralogy, 2007; COD 9010839). The relaxed volume is 1.1% larger. In the measured cell, the relaxed fractional coordinates put every atom within 0.08 Å of its measured place."], "notes_on_the_results": {"notes": ["Relaxed CaAl₂Si₂O₇(OH)₂·H₂O: space group Cmcm, 38 atoms in the primitive cell, 8.97 Å³ per atom, 3.06 g/cm³", "Neighbours: Ca has 8 O (6 at 2.37 to 2.50 and 2 at 3.00 Å) [4 more O at 3.50 to 3.57 Å]. Al has 6 O (2 at 1.88, 2 at 1.93 and 2 at 1.95 Å) [AlO₆ octahedron, angles 80 to 100°]. H1 has 1 O at 0.98 Å, and faces 2 O at 2.17 Å (O–H···O 131°). H2 has 1 O at 0.99 Å, and faces 1 O at 1.79 Å (O–H···O 140°). Si has 4 O (2 at 1.63, 1 at 1.66 and 1 at 1.67 Å) [SiO₄ tetrahedron, angles 101 to 113°]. O1 has 2 Si at 1.67 Å (136° apart) and 1 Ca at 2.50 Å. O2 has 2 H at 0.99 Å (113° apart) and 1 Ca at 2.37 Å. O3 has 1 H at 0.98 Å and 2 Al at 1.88 Å (Al–O–Al 102°). O4 has 1 Si at 1.66 Å, 2 Al at 1.95 Å and 1 Ca at 3.00 Å. O5 has 1 Si at 1.63 Å, 1 Al at 1.93 Å (Si–O–Al 119°) and 1 Ca at 2.40 Å. The shortest Al–Al distance is 2.92 Å, Al–Si 3.07 Å, Si–Si 3.09 Å, Ca–Si 3.48 Å and Ca–Al 3.68 Å.", "Formation energy: −2.496 eV per atom, from fcc Ca (space group Fm-3m), fcc Al (space group Fm-3m), H₂ molecules, Si (space group Fd-3m) and O₂ molecules.", "Magnetism: no moments survive from a start with parallel spins.", "Band gap (optB86b-vdW): 5.29 eV, direct, at Γ."]}, "run_times": {"this_calculation": ["The learned potential PET-MAD, first guess at the structure, which DFT may not use (38 atoms): 12 s on 4 vCPUs (Intel Xeon).", "VASP, optB86b-vdW single point, 2 runs (38 atoms): 70 s (16 k-points, spin-polarised, light settings) and 3.0 min (64 k-points) on 32 vCPUs (AMD EPYC).", "The learned potential PET-OMat, finite-difference Hessian to precondition DFT's relaxation (38 atoms): 12 s on 4 vCPUs (Intel Xeon).", "VASP, optB86b-vdW relaxation (38 atoms, 16 k-points, 4 steps): 3.5 min on 32 vCPUs (AMD EPYC).", "VASP, optB86b-vdW single point with band energies (38 atoms, 32 k-points, bands at 62 k-points): 6.2 min on 32 vCPUs (AMD EPYC).", "Together these used 7.4 vCPU-hours."]}}